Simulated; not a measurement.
{"formula": "Na3Cr2VO6", "space_group": "C2/m", "property": "band gap", "method": {"name": "HSE06, without phonons or spin–orbit coupling", "program": "dft", "known_error": "In our tests on 44 magnetic insulators of 3d metals, HSE06 missed the measured gap, mostly an edge of absorption, by 0.7 eV on average, and was usually too wide."}, "notes": ["Excitations within a partly filled d shell can absorb light far below this gap.", "Coordinates of k are in the reciprocal axes of the conventional cell.", "The remaining notes are on the crystal's structure and ground state.", "r²SCAN+U can choose the wrong magnetic order, or give one to a crystal that really has none."], "caution": "The crystal's structure or ground state is in some doubt; see the notes after the results.", "structure": {"cell": {"a": 5.204, "b": 8.935, "c": 5.589, "beta": 108.33}, "sites": [["Na", "2a", 0, 0, 0], ["Na", "4g", 0, 0.3332, 0], ["Cr", "4h", 0, 0.1651, 0.5], ["V", "2d", 0, 0.5, 0.5], ["O", "4i", 0.2251, 0, 0.7033], ["O", "8j", 0.234, 0.3331, 0.6981]], "relaxed_in": "r²SCAN+U (U = 1 eV on Cr and 1 eV on V)", "starting_structure": "a calculated one from the Alexandria database"}, "values": {"band_gap_eV": 2.82, "gap_type": "direct", "valence_top_at": "zone-boundary point k = (0, 1, 0)", "conduction_bottom_at": "zone-boundary point k = (0, 1, 0)", "least_direct_gap_eV": 2.82, "sizes_of_the_largest_moments_within_atomic_spheres_μB": {"Cr": 2.47, "V": 1.53}}, "ground_state": {"method": "r²SCAN+U", "program": "dft", "energy_above_hull_meV_per_atom": 4, "band_gap_eV": 1.36, "magnetic_order": "ferrimagnetic", "kind_of_order_is_decided_in_this_method": false}, "notes_on_the_results": {"notes": ["Both edges belong to the minority spin.", "The remaining notes are on the crystal's structure and ground state.", "The magnetic order is undecided, since the lowest states are too close to rank with confidence."]}, "run_times": {"this_property": ["HSE06 single point with band energies (12 atoms, 63 k-points, bands at 5 k-points, spin-polarised): 54 s on 16 vCPUs (Intel Xeon)."]}}